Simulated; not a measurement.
{"formula": "Fe2CoRuSb8", "space_group": "P2/m", "property": "magnetic ground state among collinear orders", "method": {"name": "r²SCAN", "program": "dft", "known_error": "On metals of V to Ni other than oxides and halides in our tests, it told rightly whether a magnet has a net moment or is an antiferromagnet in 82 of 96, made strong magnets' net moments 14% too large on average, and gave moments to 13 of 22 that have no magnetic order. Its competing phases and elements may have used any of our builds. Put on one zero, their energies agreed within 0.13 meV per atom in nine of ten, but about one magnetic run in fifty ended in another state."}, "notes": ["The moments are spins alone, and a site's is that within a sphere whose radius is about 0.4 of its atom's shortest bond.", "The values with spin–orbit coupling rest on a further run, with no atom moved and the spins started along c. All the others leave it out.", "The polarisation is averaged over about 0.1 eV.", "Moments that are too large can reverse the polarisation's sign, as they do in iron.", "r²SCAN puts the magnetic metals Cr, Fe and Co too low in energy beside many of their compounds, so one that has been made can seem unstable, most of all where that element is among its competing phases.", "In our tests r²SCAN made most magnetic metals' net moments too large, a few by over half. A weak moment can be several times too large, and even a large one may not be real."], "caution": "Some of these results are doubtful; see the notes after them.", "values": {"magnetic_order": "ferrimagnetic", "kind_of_order_is_decided_in_this_method": false, "net_moment_μB_per_formula_unit": 0.49, "magnetisation_T": 0.023, "site_moments_μB": {"Fe": [1.33, -1.44], "Co": 0.76}, "spin_polarisation_at_fermi_level_percent": 5, "with_spin_orbit": {"sizes_of_spin_moments_μB": {"Fe": 1.39, "Co": 0.76}, "net_spin_moment_μB_per_formula_unit": 0.52}, "without_it_on_the_same_k_points": {"sizes_of_spin_moments_μB": {"Fe": 1.39, "Co": 0.76}, "net_spin_moment_μB_per_formula_unit": 0.52}, "list_of_orders": [{"order": "spins opposed in none of the Fe–Fe pairs at 3.30 Å, half of the Co–Fe pairs at 4.63 Å and 1/5 of the Fe–Fe pairs at 6.64 Å", "energy_meV_per_magnetic_atom": -18.9}, {"order": "spins opposed in none of the Fe–Fe pairs at 3.30 Å, all of the Co–Fe pairs at 4.63 Å and 1/5 of the Fe–Fe pairs at 6.64 Å", "energy_meV_per_magnetic_atom": -16.1}, {"order": "Co opposed to Fe (spins opposed in none of the Fe–Fe pairs at 3.30 Å, all of the Co–Fe pairs at 4.63 Å and none of the Fe–Fe pairs at 6.64 Å) (0.9 μB on Co)", "energy_meV_per_magnetic_atom": -11.7}, {"order": "spins opposed in all of the Fe–Fe pairs at 3.30 Å and all at 6.64 Å (no moment on Co)", "energy_meV_per_magnetic_atom": -8.8}, {"order": "parallel spins", "energy_meV_per_magnetic_atom": 0}]}, "structure": {"cell": {"a": 5.823, "b": 3.247, "c": 13.126, "beta": 89.74}, "sites": [["Fe", "2m", 0.4979, 0, 0.7537], ["Co", "1b", 0, 0.5, 0], ["Ru", "1f", 0, 0.5, 0.5], ["Sb", "2m", 0.3083, 0, 0.9296], ["Sb", "2m", 0.3195, 0, 0.4254], ["Sb", "2n", 0.1901, 0.5, 0.1778], ["Sb", "2n", 0.1928, 0.5, 0.6815]], "relaxed_in": "r²SCAN", "starting_structure": "a calculated one, made by putting other elements into a structure from the Materials Project or the Crystallography Open Database and relaxing it with the learned potential PET-OMat"}, "ground_state": {"method": "r²SCAN", "program": "dft", "energy_above_hull_meV_per_atom": 74}, "notes_on_the_results": {"notes": ["By their coarse meshes of k-points, the list's energies can be several meV off.", "The magnetic order is undecided, since the lowest states are too close to rank with confidence. One of them has opposed spins and no net moment, and the values are for another. Spins are opposed in all of the Fe–Fe pairs at 3.25 Å and in half of the Co–Fe pairs at 4.63 Å.", "This is the lowest state found from 23 collinear starts. The list's distances and energies, per Fe or Co atom, are from rougher runs with fewer k-points, on the structure relaxed from parallel spins. The order that ends lowest has all of Fe–Fe at 3.30 Å, half of Co–Fe at 4.63 Å and none of Fe–Fe at 6.64 Å opposed. With the two compared states relaxed and with the full k-points, this state lies 26 meV per Fe or Co atom below the state whose large Fe spins are parallel. The order that is lowest in the list ends 11.2 meV per Fe or Co atom above this one. The list leaves out further states, from −8.6 up."]}}